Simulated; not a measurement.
{"formula": "AgGaS0.208Se1.792", "space_group": "I-42d", "property": "random alloy", "of": {"alloy": "AgGa(S1-xSex)2", "x": 0.896}, "method": {"name": "r²SCAN on a special quasirandom cell of 96 atoms, at 0 K and without the entropy of mixing; the gap is HSE06's without spin–orbit coupling, self-consistent on one k-point, plus what a dense mesh adds in the end members, and with degenerate band edges averaged", "program": "The DFT code, and icet 4.0 for the arrangement", "known_error": "In our tests on 14 alloys of tetrahedral semiconductors, the gap (with spin–orbit coupling, where that was calculated) was on average 0.2 eV narrower than the measured one (mostly at low temperature); outside the nitrides the bowing was on average 0.1 eV off, and usually too small; and six alloys' interaction parameters lay on average 0.03 eV from those fitted to phase diagrams, usually above."}, "notes": ["The gap with spin–orbit coupling is HSE06's, less the 0.03 eV that the coupling takes from the end members' gaps in r²SCAN, in proportion.", "The distances are means over each shared site's 4 nearest atoms.", "The formation energy is relative to fcc Ag, α-Ga, trigonal Se and orthorhombic S₈."], "structure": {"cell": {"a": 5.987, "c": 10.932}, "sites": [["Ag", "4a", 0, 0, 0], ["Ga", "4b", 0, 0, 0.5], [{"S": 0.104, "Se": 0.896}, "8d", 0.2829, 0.25, 0.125]], "relaxed_in": "r²SCAN", "starting_structure": "one between the relaxed AgGaS2 and AgGaSe2, both begun in the structure of AgGaS2, which is a measured one from the Crystallography Open Database"}, "values": {"band_gap_eV": 1.47, "band_gap_with_spin_orbit_eV": 1.44, "gap_type": "direct", "valence_top_at": "Γ", "conduction_bottom_at": "Γ", "bowing_at_this_x_eV": 0.19, "end_members_gaps_in_this_structure_eV": {"AgGaS2": 2.25, "AgGaSe2": 1.4}, "mixing_energy_meV_per_atom": 1.9, "interaction_parameter_eV_per_shared_site": 0.04, "formation_energy_eV_per_atom": -0.55, "density_g_per_cm3": 5.52, "volume_Å3_per_atom": 24.49, "volume_above_vegards_law_percent": -0.1, "mean_nearest_neighbour_distances_Å": {"Ag–S": 2.55, "Ag–Se": 2.65, "Ga–S": 2.31, "Ga–Se": 2.42}}, "ground_state": {"method": "r²SCAN", "program": "dft", "energy_above_hull_meV_per_atom": 2}, "notes_on_the_results": {"notes": ["The structure is the supercell's average, in AgGaS2's symmetry, and the atoms lie up to 0.22 Å from its sites. A learned potential took the relaxation's first steps, and DFT finished it."]}, "run_times": {"this_property": ["r²SCAN single point, 2 runs (8 atoms): 9 s (75 k-points, spin-polarised) and 10 s (245 k-points) on 4 vCPUs (AMD EPYC).", "r²SCAN relaxation (8 atoms, 75 k-points, 5 steps): 10 s on 4 vCPUs (AMD EPYC).", "r²SCAN single point with band energies, 2 runs (8 atoms, 75 k-points): 6 s (bands at 3 k-points) and 9 s (bands at 38 k-points) on 4 vCPUs (AMD EPYC).", "The learned potential PET-MAD, first guess at the structure, which DFT may not use (8 atoms): 10 s on 4 vCPUs (Intel Xeon).", "r²SCAN single point, 5 runs (8 atoms): from 15 s (6×6×6 k-mesh) to 23 s (96 k-points) on 4 vCPUs (Intel Xeon), summing to 86 s.", "r²SCAN relaxation (8 atoms, 5×5×5 k-mesh, 4 steps): 18 s on 4 vCPUs (Intel Xeon).", "r²SCAN relaxation (96 atoms, 2×2×2 k-mesh, 4 steps): 5.9 min on 16 vCPUs (Intel Xeon).", "r²SCAN single point with band energies, 4 runs (8 atoms): from 7 s (12 k-points, bands at 4 k-points) to 28 s (5×5×5 k-mesh, bands at 70 k-points) on 4 vCPUs (Intel Xeon), summing to 57 s.", "r²SCAN single point with band energies (96 atoms, 1 k-point, bands at 1 k-point): 50 s on 16 vCPUs (Intel Xeon).", "The learned potential PET-MAD, relaxations of the shaken end members, with the choice of their supercell (96 atoms): 35 s on 4 vCPUs (Intel Xeon).", "HSE06 single point with band energies, 4 runs (8 atoms, bands at 4 k-points): from 21 s (12 k-points) to 43 s (75 k-points) on 16 vCPUs (Intel Xeon), summing to 1.9 min.", "icet and the learned potential PET-MAD, search for a special quasirandom structure, and its relaxation to start DFT from (96 atoms): 36 s on 4 vCPUs (Intel Xeon).", "r²SCAN+SOC single point with band energies, 2 runs (8 atoms, 12 k-points, bands at 4 k-points): 17 to 28 s each on 4 vCPUs (Intel Xeon).", "HSE06 single point with unfolded bands (96 atoms, 1 k-point, bands at 1 k-point): 31 min on 32 vCPUs (Intel Xeon).", "Together these used 19 vCPU-hours.", "Its runs, timed or not, include those on its pure end members."]}}